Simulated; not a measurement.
{"film": "amorphous In–Ga oxide (In:Ga = 3:1)", "defect": "an oxygen vacancy", "method": "Plane-wave PAW DFT in VASP 6.6.1, with the potentials In_d, Ga_d_GW, Zn, O and H, at 450 eV, in a periodic amorphous cell of about 72 metal atoms, made self-consistent at the one k-point (¼, ¼, ¼). Each run begins with a rough one in PBEsol, which in a charged cell gives a BRMIX warning, as it starts from neutral atoms. Every run is a single point at a structure that r²SCAN relaxed in our DFT code, in a cell that a learned potential had quenched. A defect's structure is a minimum from a search about one site. It needn't be the lowest there, nor its charge the stable one. The cell has one defect for about 100 O, and a uniform background cancels any charge. Its O are matched to the perfect film's by the least movement, which also names any vacant site, and a distance from the defect is from the nearest of that site and its H. r²SCAN and LAK are meta-GGAs, and HSE06 is a screened hybrid. A shift is a core electron's binding energy, as XPS sees it, less its element's mean in the perfect cell. An initial-state shift has no hole, and is that of the depth of r²SCAN's 1s level, for the metals too. A shift with the hole comes from the cost in total energy of taking an electron from one atom's O 1s, In 3d, Ga 2p or Zn 2p shell and out of the cell, while the valence electrons relax, without spin, and the atoms and the other core electrons are held. That cost less the 1s level's depth is set against its mean over eight O, or two atoms of that metal, drawn at random from the perfect cell, and the difference is added to the initial-state shift. A defect's cell is aligned with the perfect one on the levels of the half of the atoms that lie furthest from the defect. The atoms described are any hydroxyl's O, the nearest metal to any H on metal and, where electrons are trapped, the nearby metal or pair of metals whose spheres gain most s electrons in r²SCAN. Beside an H, those must also match the metals that hold the electrons in our DFT code. If that leaves no O or no metal, the most changed one is added, which is that within 4 Å whose 1s level the defect moves most, up or down. In, Ga and Zn count as bonded to O within 2.65, 2.35 and 2.5 Å, and to H within 2.45, 2.2 and 2.25, and H to O within 1.3.", "film's_making": "The film is modelled by 8 cubic, periodic and stoichiometric cells of 180 atoms, with no surface and no hydrogen of their own. A learned potential cooled each from a melt, at 10 K/ps from 1,900 to 700 K, at no pressure. r²SCAN relaxed the cells to zero pressure, though a cube keeps a shear stress of about 1 GPa, and aged them: it put a vacancy (neutral, and +2) or a proton at each O, or a hydride beside each metal atom, relaxed, undid that and relaxed again, and kept any form that was over 0.04 eV lower with no O–O or metal–metal bond. A wider search can still find lower ones. A sputtered or ALD film isn't made so, and its structure may differ.", "known_errors": "An initial-state shift can have the wrong sign beside a defect: in our first 450 or so defects, r²SCAN's hole added 0.4 to 1.0 eV at a hydroxyl, and took 0.3 to 1.0 eV from a metal with trapped electrons, 0.2 ± 0.1 from a hydride's metal and 0.1 ± 0.2 from an O beside a vacancy. Beside a charged defect that was alone, with no free carriers, the shifts would be roughly 0.2 eV higher for each positive charge and lower for each negative one, which can be 100% of them, and that isn't added. The few drawn atoms leave the zero of the shifts with a hole unsure by about 0.04 eV, or 8% of a shift of 0.5 eV. In five defects' cells, a cutoff of 600 eV or four k-points moved r²SCAN's shifts by at most 0.01 eV, or 2% of their mean size. Between gases, such shifts were within about 5% of those of PySCF with all electrons, though each metal had only two or three gases. No larger cell was tried, and no second code has repeated a film.", "lab_check": "Against hydroxyls' measured O 1s shifts in eight crystalline hydroxides and oxyhydroxides, r²SCAN's were 14% (0.16 eV) off on average, mostly too small, which passes our bar of 25%. LAK's and HSE06's were 12% off. In amorphous InGaZnO₄, ZnGa₂O₄ and ZnAl₂O₄, seven separations of O 1s from a metal's line, less the same in that metal's own oxide, were 92% (0.23 eV) off in r²SCAN, which misses that bar, though the sources themselves scatter by 0.1 to 0.3 eV. The shifts of metal–metal bonds in GaSe and InSe had the right sign and were 33% too small, but are too few for a test. No shift at a vacancy or a hydride was checked.", "series": "XPS shifts: oxygen vacancies in amorphous In–Ga oxide (In:Ga = 3:1)", "cell": {"name": "cell 6, site 172", "atoms_with_no_defect": "In54 Ga18 O108", "side_Å": 13.28, "film's_density_g/cm³": 6.51}, "charge": "+2", "metals_about_the_vacant_site_in_the_perfect_film": "In3Ga", "atoms_within_4_Å_of_the_defect_or_described_below,_by_their_numbers_in_this_cell,_xyz_in_Å": "the vacant site: 0.00 0.00 0.00; O 90: 1.38 -0.67 1.57; In 11: 0.03 -1.52 -1.63; Ga 63: -0.87 1.73 -1.14; O 73: -2.15 0.77 0.07; In 26: -1.61 -0.87 1.44; O 118: -0.59 0.32 -2.29; In 17: 1.06 1.39 1.82; O 99: -0.93 -2.46 0.04; O 91: -0.38 2.67 0.44; O 87: -0.84 0.86 2.56; O 113: 2.08 -1.09 -1.81; O 105: 2.23 2.06 0.34; In 13: 3.07 -1.05 0.33; O 164: 0.67 2.60 -2.12; In 42: -2.11 2.56 1.66; O 82: -0.87 -2.05 2.99; Ga 69: -3.72 0.16 -0.78; O 144: -1.68 -2.18 -2.75; O 93: -3.67 -1.55 -0.19; O 111: 2.51 -3.08 0.35", "about_this_form": ["This form is a minimum in r²SCAN, but not in HSE06. Relaxing it in HSE06 in our DFT code led to another structure, with a move of 0.6 Å and a formation energy about 0.1 eV lower. All values here, HSE06's included, are at r²SCAN's structure.", "A wider search in r²SCAN has since found a lower form at this site and charge."], "atoms": [{"line": "O 1s of atom 118", "is": "the most changed O within 4 Å", "neighbours_(and_how_many_O_each_metal_has)": "Ga at 1.85 Å (5 O), In at 2.05 Å (5 O), In at 2.12 Å (5 O)", "from_the_defect_Å": 2.39, "in_the_perfect_film": "Ga at 1.92 Å (6 O), In at 2.13 Å (6 O), In at 2.20 Å (6 O), In at 2.23 Å (5 O)", "moved_from_there_Å": 0.45, "initial-state_shift_in_r²SCAN_eV": 0.33, "of_which_the_change_from_the_perfect_film_eV": 0.93, "shift_with_the_hole_eV": {"r²SCAN": 0.48, "LAK": 0.48, "HSE06": 0.49}}, {"line": "Ga 2p of atom 63", "is": "the most changed metal within 4 Å", "neighbours": "O at 1.85, 1.87, 1.90, 2.00 and 2.03 Å; nearest metal Ga at 2.92 Å", "from_the_defect_Å": 2.24, "in_the_perfect_film": "O at 1.92, 1.97, 1.98, 1.99, 2.04 and 2.05 Å; nearest metal Ga at 3.00 Å", "moved_from_there_Å": 0.28, "initial-state_shift_in_r²SCAN_eV": 0.17, "of_which_the_change_from_the_perfect_film_eV": 0.68, "shift_with_the_hole_eV": {"r²SCAN": 0.12, "LAK": 0.17, "HSE06": 0.12}}], "other_atoms_within_4_Å": {"columns": "the atom (and its neighbours), its distance from the defect in Å, its initial-state shift in r²SCAN, and the change in that from the perfect film, in eV", "rows": ["O 90 (In3) 2.20 0.17 0.62", "In 11 (5 O, was 6 O) 2.23 0.25 0.53", "O 73 (In2Ga2) 2.28 0.75 0.84", "In 26 (5 O, was 6 O) 2.33 0.42 0.46", "In 17 (5 O, was 6 O) 2.52 -0.19 0.60", "O 99 (In4) 2.63 0.89 0.77", "O 91 (In3Ga) 2.73 0.44 0.65", "O 87 (In4) 2.83 0.15 0.45", "O 113 (In4) 2.96 0.02 0.36", "O 105 (In3) 3.05 -0.52 0.21", "In 13 (6 O, was 5 O) 3.26 0.04 0.07", "O 164 (In2Ga2) 3.42 -0.09 0.30", "In 42 (6 O) 3.71 0.37 0.34", "O 82 (In3) 3.73 -0.30 0.32", "Ga 69 (4 O) 3.81 -0.06 0.00", "O 144 (In4) 3.89 0.21 0.30", "O 93 (In2Ga) 3.99 0.26 0.18", "O 111 (In3) 3.99 -0.44 -0.12"]}, "initial-state_shifts_in_r²SCAN_of_the_cell's_107_O": {"mean_change_from_the_perfect_film_of_the_13_within_4_Å_eV": 0.45, "greatest_eV": {"here": 0.94, "at_the_same_sites_in_the_perfect_film": 0.85}, "number_over_+0.8_eV": {"here": 4, "at_the_same_sites_in_the_perfect_film": 3}}, "rough_addition_to_the_shifts_beside_the_defect_if_it_were_alone,_with_no_background_or_free_carriers,_as_a_point_charge_in_the_film's_calculated_static_permittivity_eV": 0.34, "mean_seconds_for_one_hole_on_16_vCPUs,_with_the_last_two_starting_from_r²SCAN's_orbitals": {"the start in PBEsol": 192, "r²SCAN": 284, "LAK": 379, "HSE06": 2048}, "run_times": ["r²SCAN ground state, with core levels and field gradients, in VASP, 2 runs (179 to 180 atoms): 755 to 853 s each on 16 vCPUs (AMD EPYC, Intel Xeon).", "single points with a core hole in r²SCAN, then LAK, then HSE06, in VASP, 2 runs (179 atoms): 2,541 to 3,267 s each on 16 vCPUs (AMD EPYC).", "LAK ground state, with core levels and field gradients, in VASP (179 atoms): 777 s on 16 vCPUs (AMD EPYC).", "HSE06 ground state, with core levels and field gradients, in VASP (179 atoms): 2,672 s on 16 vCPUs (AMD EPYC)."]}